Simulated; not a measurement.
{"formula": "Cs2PaI2Br4", "space_group": "C2/m", "property": "effective masses", "method": {"name": "r²SCAN+rVV10 without spin–orbit coupling or phonons, as the bare bands' conductivity masses, averaged over each edge's carriers at 300 K", "program": "The DFT code and BoltzTraP2 26.3.1"}, "notes": ["A carrier's mass is the harmonic mean over directions.", "The distance to the next band is the least at one k-point, among the states within 0.1 eV of the edge.", "A density-of-states mass is that of one band with both spins which would hold as many carriers.", "The moments are held in their order, which a real crystal may have lost at 300 K. Another order, even of nearly the same energy, can halve or double a heavy mass.", "Values are capped at 50 mₑ. A heavier mass is only rough, and the interpolation's noise can make it far too light.", "In reality an actinide's 5f bands are much changed by spin–orbit coupling and by correlation, which are left out, so the figures for any edge that is made of them are only a rough guide.", "Coordinates of k are in the reciprocal axes of the conventional cell.", "The remaining notes are on the crystal's structure and ground state.", "Few compounds of Pa have been made, so a missing competing phase is likelier than usual.", "A partly filled 5f shell has several states in r²SCAN, and a calculation can end in one that is up to 0.1 eV per atom above the lowest, with another gap and another ranking of the magnetic orders.", "r²SCAN puts the filled 5f levels of protactinium too high and the empty ones too low, so the real gap may be much wider than r²SCAN's, as it was by 1.5 to 2 eV in our tests of three dioxides.", "With spin–orbit coupling a gap in r²SCAN+rVV10 is usually too narrow, so it needn't be nearer the real one than the gap without.", "r²SCAN+rVV10 can choose the wrong magnetic order, or give one to a crystal that really has none."], "caution": "Some of these results are doubtful; see the notes after them.", "values": {"electron_mass_mₑ": 9.1, "electron_masses_by_direction_mₑ": {"along a": 4.3, "along b": 11, "normal to the ab plane": "over 50"}, "electron_density_of_states_mass_mₑ": 7.1, "effective_density_of_conduction_states_at_300_K_per_cm3": 4.7e+20, "conduction_bottom_at": "zone-boundary point k = (1, 0, 0)", "distance_to_the_next_conduction_band_of_its_spin_eV": 0.0, "distance_to_the_conduction_bottom_of_the_other_spin_eV": 0.49, "hole_mass_mₑ": "over 50", "hole_masses_by_direction_mₑ": {"along c": "over 50", "along b": "over 50", "along a": "over 50"}, "hole_density_of_states_mass_mₑ": 19, "effective_density_of_valence_states_at_300_K_per_cm3": 2e+21, "valence_top_at": "zone-boundary point k = (0.5, 0.5, 0)", "distance_to_the_next_valence_band_of_its_spin_eV": 1.89, "distance_to_the_valence_top_of_the_other_spin_eV": 1.91}, "structure": {"cell": {"a": 14.179, "b": 7.893, "c": 6.461, "beta": 89.07}, "sites": [["Cs", "4i", 0.3437, 0, 0.747], ["Pa", "2a", 0, 0, 0], ["I", "4i", 0.1805, 0, 0.2486], ["Br", "8j", 0.0776, 0.2549, 0.7519]], "relaxed_in": "r²SCAN+rVV10", "starting_structure": "a calculated one from the Alexandria database"}, "ground_state": {"method": "r²SCAN+rVV10", "program": "dft", "energy_above_hull_meV_per_atom": 8, "magnetic_order": "ferromagnetic", "kind_of_order_is_decided_in_this_method": false}, "notes_on_the_results": {"notes": ["Electrons, whose edge lies at the zone-boundary point k = (1, 0, 0): 4.30 mₑ along a, 10.9 along b and 170 normal to the ab plane, with a harmonic mean of 9.09. Their density-of-states mass, that of one band with both spins which would hold as many carriers as all their valleys do, is 7.07 mₑ. At the edge's own wavevector, the next band of its spin lies 0.18 eV higher. Among the states within 0.1 eV of the edge, that vertical distance falls to zero. The other spin's edge lies about 0.49 eV higher.", "The valence band comes within 0.02 eV of its top at the zone-boundary point k = (1, 0, 0) too.", "Holes, whose edge lies at the zone-boundary point k = (0.5, 0.5, 0): 200 mₑ along c, 3700 along b and 4200 along a, with a harmonic mean of 550. Their band comes within 0.02 eV of that edge at the zone-boundary point k = (1, 0, 0), where the gap counts as direct. Their density-of-states mass, that of one band with both spins which would hold as many carriers as all their valleys do, is 18.6 mₑ. At the edge's own wavevector, the next band of its spin lies 1.99 eV lower. Among the states within 0.1 eV of the edge, that vertical distance falls to about 1.89 eV. The other spin's edge lies about 1.91 eV lower.", "The gap of these bands, 1.14 eV, is well under HSE06's, 3.24, so their edges may be other states than the real ones, or have other shapes.", "The remaining notes are on the crystal's structure and ground state.", "The ground state's moments on protactinium are the spins alone, without the orbital moments that spin–orbit coupling brings. The real moments on protactinium, and their order, may be quite different, or they may vanish.", "The magnetic order is undecided, since the lowest states are too close to rank with confidence.", "The gap depends on the order: in r²SCAN+rVV10 and on the same k-points, another state, with opposed spins and no net moment, has a gap that is 0.07 eV wider."], "on_the_method": {"known_error": "We have no test on magnets or on bands as narrow as its electrons' and holes', whose masses depend strongly on the functional, and whose real carriers often hop as small polarons."}}, "run_times": {"this_property": ["r²SCAN+rVV10 single point with band energies, 6 runs (9 atoms, 144 k-points, spin-polarised): from 11 s (bands at 48 k-points) to 40 s (bands at 34 k-points) on 16 vCPUs, summing to 2.5 min.", "BoltzTraP2, band interpolation and Boltzmann transport (9 atoms, 6 bands, 336 irreducible k-points): 4 s on 4 vCPUs (AMD EPYC).", "Together these used 41 vCPU-minutes."]}}